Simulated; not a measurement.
{"material": "amorphous SiO₂/largely crystalline HfO₂ with an oxide layer of 75% Ca and 25% Zr", "family": "dipole layers between amorphous silica and largely crystalline hafnia", "design": {"dopant": "Ca", "codopant": "Zr", "share": 25}, "added_cations_1e14_per_cm2": {"Ca": 5.44, "Zr": 1.81}, "method": "Learned potentials made this structure. NEP89 quenched the two films, and PET-MAD relaxed them, and then, with every mass set to 25 u, melted the middle of the stack at 5000 K, held it at 3200 K for 4.5 ps, cooled it to 1400 K in 9 ps and then to 100 K, and relaxed it. r²SCAN at 500 eV (PAW, Γ point, dipole correction) then relaxed it for up to 12 steps, towards 0.12 eV/Å. Atoms tagged 0 stayed where the potentials put them, and those tagged 2 moved as one body. The undoped stacks' and crystalline oxides' values were calculated beforehand in the DFT code, with the same PAW files. A threshold shift is the vacuum step of a blank, which is the same stack with a layer of HfO₂, less this stack's.", "check_against_measurements": "This method missed its check: for six elements, differences between mean shifts were 0.32 V off, where 0.25 was allowed and predicting no change gives 0.44. That supports a large change's direction, and not its size. The other quantities are unchecked. No measured shift was compared for Ca. No measured shift was compared for Zr.", "limits": "There is no silicon channel, gate metal or fixed charge, and the layer was put at the interface by hand. The potentials have no explicit long-range electrostatics. PET-MAD's energies favour large dipoles more than r²SCAN's do, so it probably exaggerates differences between layers. The slab's free faces can set its gap. The melt's height is fixed by an assumed volume for each oxide, which the added thickness mostly repeats.", "note": "This is one small glass. Its step scatters from glass to glass by 0.6 to 1.2 V, depending on the layer, so only the mean of many is a prediction. A state's shares are as the DFT code divides it among the atoms, and another division would give other shares.", "zero_of_the_shifts": "The blank only adds HfO₂ to HfO₂, which should shift nothing, yet its vacuum step lies 0.26 ± 0.05 V from that of the stack with no layer, for an unknown cause. So the zero of these shifts is unsure by about that much, and those from the blank were mostly more negative than the measured ones.", "threshold_shift_of_all_cells_V": {"mean": -0.646, "standard_error": 0.07, "cells": 127, "mean_from_the_stack_with_no_layer": -0.382}, "r2SCAN": {"vacuum_step_hafnia_less_silica_eV": -0.678, "slab_gap_eV": 3.774, "highest_filled_state_shares": {"Si": 0.0, "O": 0.93, "Hf": 0.06, "Ca": 0.0, "Zr": 0.0}, "lowest_empty_state_shares": {"Si": 0.0, "O": 0.42, "Hf": 0.55, "Ca": 0.02, "Zr": 0.0}, "threshold_shift_V": -0.715, "largest_force_left_eV_per_angstrom": 0.109, "dopants": {"Ca": {"effective_coordination_number": 5.01, "oxygen_bond_angstrom": 2.332, "share_of_its_oxygens_on_Si": 0.35, "share_of_its_oxygens_on_Hf": 0.73}, "Zr": {"effective_coordination_number": 4.58, "oxygen_bond_angstrom": 2.04, "share_of_its_oxygens_on_Si": 0.64, "share_of_its_oxygens_on_Hf": 0.45}}, "Si_O_Si_bridges": 43, "oxygens_on_one_Si": 10, "O_O_bonds": 0}, "structure_from_the_learned_potentials": {"cell_angstrom": [10.5, 10.5, 29.0], "elements": "Si O O O O O O O O O Si Si O Si O O O O O Si O O Si Si Si O O Si O O O O O Si Si Si Si O O O Si O Si O O Si O Si O O O O O O O Si Si O O Si O Si Si O O Si O O O O O Si Hf Hf O Hf Hf O O O Hf O Hf O O O O O O O O O O O Hf Hf O O O O O O O O O O O Hf O O O Hf O Hf Hf O Hf O O Hf O Hf Hf O O Hf O O Hf O O Hf Hf O Hf O O O Hf O Hf O O Hf O O O O Ca Ca Zr O Ca Ca O Zr Ca O O O O Ca", "tags": "010010000000111110100001100110100011110101010110101010110010011000011110111212122212222222211122112221121221121212111212122211122111212111121221111111111111111111", "positions_angstrom": [[1.001, 0.464, 6.388], [0.918, 9.209, 9.973], [0.733, 9.462, 5.761], [10.414, 1.648, 6.046], [2.32, 6.958, 10.198], [9.079, 9.995, 8.725], [3.467, 5.588, 7.6], [7.79, 6.24, 5.4], [2.524, 7.428, 5.775], [0.857, 7.606, 7.713], [3.625, 1.691, 6.852], [9.263, 5.832, 5.982], [7.996, 2.201, 10.159], [4.293, 9.75, 11.988], [7.93, 4.414, 14.532], [5.566, 8.863, 12.381], [6.889, 6.763, 11.969], [1.061, 4.887, 7.949], [8.994, 1.521, 12.423], [0.24, 6.236, 8.342], [2.949, 3.075, 7.338], [9.174, 3.035, 8.079], [0.988, 7.881, 6.11], [9.435, 4.742, 13.981], [2.772, 5.618, 11.048], [4.939, 6.402, 5.452], [7.831, 2.153, 6.022], [9.372, 2.053, 10.982], [10.393, 6.077, 9.958], [4.55, 7.909, 7.532], [5.059, 2.159, 10.129], [6.599, 3.22, 8.079], [0.977, 0.293, 7.994], [2.572, 4.368, 8.212], [5.722, 6.001, 11.132], [0.078, 10.342, 9.218], [9.563, 4.986, 10.842], [7.56, 9.052, 10.602], [10.41, 6.859, 5.39], [4.106, 0.342, 13.137], [3.802, 6.824, 6.567], [5.968, 4.382, 11.09], [9.294, 2.764, 6.456], [8.237, 4.736, 9.909], [5.089, 1.95, 6.184], [7.092, 8.412, 12.083], [2.798, 4.413, 9.871], [7.906, 3.385, 9.057], [10.238, 3.462, 10.964], [3.947, 0.714, 8.085], [2.902, 8.92, 11.848], [9.305, 6.053, 7.607], [10.423, 0.96, 10.393], [6.349, 5.993, 7.562], [1.793, 5.362, 12.326], [5.312, 2.943, 11.541], [7.565, 9.588, 9.056], [6.233, 4.165, 5.625], [0.596, 7.912, 12.063], [6.339, 5.727, 5.955], [6.504, 0.295, 8.83], [5.011, 0.74, 9.347], [1.74, 8.252, 10.966], [2.498, 0.951, 5.94], [7.126, 8.416, 8.037], [6.422, 2.822, 6.492], [9.533, 4.225, 5.73], [9.374, 5.362, 12.426], [5.639, 6.896, 9.776], [4.202, 6.021, 11.7], [4.499, 10.188, 10.436], [5.906, 7.376, 8.267], [1.636, 7.91, 19.467], [4.349, 1.963, 14.309], [1.791, 9.091, 17.832], [8.718, 6.974, 23.181], [5.465, 2.692, 19.504], [1.715, 8.228, 21.597], [3.426, 3.707, 19.787], [1.718, 0.254, 21.792], [3.467, 9.64, 22.081], [5.217, 8.228, 21.599], [6.831, 4.366, 16.498], [10.47, 5.824, 23.605], [3.467, 3.018, 23.552], [8.718, 5.502, 21.795], [10.467, 8.264, 23.554], [5.216, 2.978, 21.596], [6.963, 3.016, 23.551], [6.967, 8.267, 23.556], [3.469, 0.577, 23.605], [1.478, 3.946, 17.616], [3.454, 9.352, 19.946], [5.351, 5.86, 16.342], [3.468, 4.389, 22.08], [10.467, 9.639, 22.083], [10.17, 1.687, 19.075], [9.098, 9.367, 17.534], [10.468, 3.016, 23.55], [6.966, 0.577, 23.61], [1.718, 2.979, 21.596], [7.093, 8.631, 15.64], [0.229, 6.779, 18.85], [3.468, 5.827, 23.608], [5.488, 3.689, 17.787], [8.716, 8.229, 21.599], [5.219, 0.253, 21.791], [0.202, 10.473, 18.213], [4.738, 1.059, 18.703], [5.216, 5.503, 21.792], [10.093, 3.265, 14.076], [6.967, 9.639, 22.085], [7.171, 1.609, 19.614], [1.719, 6.974, 23.179], [3.538, 10.381, 17.836], [1.28, 0.567, 13.506], [8.822, 9.493, 15.54], [8.716, 0.252, 21.796], [2.762, 2.951, 14.771], [5.218, 1.724, 23.179], [7.888, 6.107, 17.025], [8.717, 1.725, 23.18], [5.217, 6.974, 23.181], [6.966, 5.828, 23.605], [10.476, 8.69, 14.585], [4.774, 7.86, 19.566], [6.99, 4.191, 20.028], [10.468, 0.577, 23.606], [1.718, 1.726, 23.179], [0.108, 9.35, 19.942], [6.646, 7.534, 19.026], [1.521, 2.955, 19.36], [6.966, 4.39, 22.08], [2.002, 1.188, 18.375], [10.468, 4.39, 22.08], [3.399, 0.409, 15.847], [0.396, 0.299, 16.18], [10.403, 4.108, 19.954], [6.362, 7.438, 16.946], [1.72, 5.504, 21.789], [8.57, 2.95, 19.444], [3.463, 8.268, 23.551], [8.716, 2.978, 21.597], [1.78, 9.92, 14.954], [4.728, 8.635, 17.687], [8.179, 8.901, 13.131], [6.054, 2.721, 15.182], [3.289, 6.639, 19.239], [3.603, 4.921, 17.668], [8.84, 7.818, 19.309], [1.05, 7.001, 13.784], [6.312, 2.185, 12.591], [10.044, 5.281, 17.413], [10.038, 9.945, 12.508], [3.968, 3.021, 12.447], [7.803, 2.319, 13.979], [0.973, 2.481, 15.94], [8.455, 3.55, 17.477], [8.321, 0.823, 15.06], [10.327, 5.749, 14.892], [2.448, 7.965, 14.625], [1.65, 2.925, 12.759]]}, "structure_after_r2SCAN": {"cell_angstrom": [10.5, 10.5, 29.0], "elements": "Si O O O O O O O O O Si Si O Si O O O O O Si O O Si Si Si O O Si O O O O O Si Si Si Si O O O Si O Si O O Si O Si O O O O O O O Si Si O O Si O Si Si O O Si O O O O O Si Hf Hf O Hf Hf O O O Hf O Hf O O O O O O O O O O O Hf Hf O O O O O O O O O O O Hf O O O Hf O Hf Hf O Hf O O Hf O Hf Hf O O Hf O O Hf O O Hf Hf O Hf O O O Hf O Hf O O Hf O O O O Ca Ca Zr O Ca Ca O Zr Ca O O O O Ca", "tags": "010010000000111110100001100110100011110101010110101010110010011000011110111212122212222222211122112221121221121212111212122211122111212111121221111111111111111111", "positions_angstrom": [[1.001, 0.464, 6.388], [0.868, 9.202, 9.977], [0.733, 9.462, 5.761], [10.414, 1.648, 6.046], [2.284, 6.923, 10.144], [9.079, 9.995, 8.725], [3.467, 5.588, 7.6], [7.79, 6.24, 5.4], [2.524, 7.428, 5.775], [0.857, 7.606, 7.713], [3.625, 1.691, 6.852], [9.263, 5.832, 5.982], [7.991, 2.181, 10.124], [4.253, 9.714, 11.929], [7.695, 4.389, 14.373], [5.503, 8.805, 12.34], [6.841, 6.715, 11.936], [1.061, 4.887, 7.949], [8.963, 1.398, 12.372], [0.24, 6.236, 8.342], [2.949, 3.075, 7.338], [9.174, 3.035, 8.079], [0.988, 7.881, 6.11], [9.223, 4.698, 13.914], [2.732, 5.593, 11.02], [4.939, 6.402, 5.452], [7.831, 2.153, 6.022], [9.341, 2.027, 10.976], [10.362, 6.069, 9.943], [4.55, 7.909, 7.532], [4.968, 2.161, 10.064], [6.599, 3.22, 8.079], [0.977, 0.293, 7.994], [2.572, 4.368, 8.212], [5.652, 5.978, 11.106], [0.074, 10.354, 9.211], [9.523, 4.99, 10.823], [7.555, 9.026, 10.591], [10.41, 6.859, 5.39], [4.085, 0.338, 13.032], [3.802, 6.824, 6.567], [5.866, 4.369, 11.011], [9.294, 2.764, 6.456], [8.196, 4.741, 9.9], [5.089, 1.95, 6.184], [7.013, 8.357, 12.029], [2.789, 4.384, 9.859], [7.906, 3.385, 9.057], [10.175, 3.459, 10.981], [3.947, 0.714, 8.085], [2.869, 8.887, 11.788], [9.305, 6.053, 7.607], [10.441, 1.002, 10.348], [6.349, 5.993, 7.562], [1.717, 5.299, 12.252], [5.248, 2.917, 11.487], [7.565, 9.588, 9.056], [6.233, 4.165, 5.625], [0.556, 7.832, 11.99], [6.339, 5.727, 5.955], [6.504, 0.295, 8.83], [5.002, 0.727, 9.334], [1.707, 8.21, 10.932], [2.498, 0.951, 5.94], [7.126, 8.416, 8.037], [6.422, 2.822, 6.492], [9.533, 4.225, 5.73], [9.311, 5.398, 12.393], [5.594, 6.904, 9.765], [4.141, 6.021, 11.691], [4.502, 10.137, 10.384], [5.906, 7.376, 8.267], [1.213, 7.763, 19.165], [4.087, 1.865, 14.316], [1.378, 8.951, 17.505], [8.263, 6.774, 22.885], [5.027, 2.594, 19.214], [1.259, 8.028, 21.301], [2.987, 3.57, 19.517], [1.262, 0.053, 21.496], [3.012, 9.44, 21.785], [4.762, 8.028, 21.303], [6.438, 4.296, 16.273], [10.015, 5.624, 23.309], [3.012, 2.817, 23.256], [8.262, 5.301, 21.499], [10.012, 8.064, 23.258], [4.76, 2.777, 21.3], [6.508, 2.816, 23.255], [6.511, 8.066, 23.26], [3.013, 0.377, 23.309], [1.074, 3.791, 17.372], [3.008, 9.187, 19.652], [4.97, 5.788, 16.099], [3.012, 4.189, 21.785], [10.012, 9.439, 21.787], [9.722, 1.517, 18.783], [8.713, 9.149, 17.238], [10.012, 2.816, 23.254], [6.511, 0.377, 23.314], [1.262, 2.779, 21.3], [6.704, 8.526, 15.323], [-0.169, 6.611, 18.59], [3.013, 5.626, 23.312], [5.025, 3.547, 17.463], [8.261, 8.028, 21.303], [4.764, 0.052, 21.495], [-0.242, 10.31, 17.924], [4.286, 0.932, 18.522], [4.761, 5.303, 21.496], [9.858, 3.207, 13.972], [6.511, 9.439, 21.789], [6.708, 1.455, 19.284], [1.263, 6.773, 22.883], [3.134, 10.243, 17.659], [1.177, 0.446, 13.385], [8.47, 9.329, 15.238], [8.261, 0.052, 21.5], [2.544, 2.963, 14.676], [4.762, 1.524, 22.883], [7.507, 6.038, 16.837], [8.262, 1.524, 22.885], [4.761, 6.774, 22.885], [6.51, 5.627, 23.309], [10.274, 8.538, 14.431], [4.357, 7.707, 19.268], [6.551, 4.039, 19.721], [10.012, 0.376, 23.31], [1.263, 1.526, 22.883], [-0.318, 9.178, 19.641], [6.231, 7.451, 18.765], [1.085, 2.791, 19.099], [6.51, 4.19, 21.784], [1.56, 1.04, 18.11], [10.013, 4.189, 21.784], [3.073, 0.369, 15.682], [-0.008, 0.189, 15.917], [9.953, 3.94, 19.654], [5.989, 7.367, 16.67], [1.265, 5.304, 21.493], [8.129, 2.759, 19.155], [3.008, 8.067, 23.255], [8.261, 2.778, 21.301], [1.483, 9.764, 14.861], [4.341, 8.543, 17.414], [8.099, 8.845, 13.079], [5.819, 2.67, 14.963], [2.871, 6.499, 18.916], [3.162, 4.788, 17.357], [8.416, 7.634, 19.008], [0.868, 6.872, 13.723], [6.369, 2.147, 12.354], [9.644, 5.084, 17.226], [9.962, 9.84, 12.338], [3.923, 2.961, 12.423], [7.663, 2.245, 13.861], [0.743, 2.304, 15.742], [8.023, 3.424, 17.217], [7.941, 0.688, 14.921], [10.119, 5.656, 14.867], [2.267, 7.856, 14.516], [1.573, 2.924, 12.63]]}, "run_times": ["melt and quench of 2 cells with the learned potential PET-MAD, 64 runs (162 atoms): 1,955 to 5,903 s each on 4 vCPUs (AMD EPYC, Intel Xeon).", "r²SCAN relaxation, 127 runs (162 atoms): 81 to 926 s each on 16 vCPUs (AMD EPYC, Intel Xeon).", "HSE06 single point, 4 runs (162 atoms): 489 to 983 s each on 16 vCPUs (AMD EPYC, Intel Xeon)."]}